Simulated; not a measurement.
{"title": "Diffusion of Nb through Ni₂Al₃, by Al vacancies", "series": ["Guests in Ni₂Al₃, on the Al site", "Nb in intermetallic compounds, on a host atom's site"], "method": "Plane-wave PAW DFT in our DFT code, in a neutral periodic cell of the ideal crystal, of fixed size, at 0 K, with no zero-point energy or spin–orbit coupling. The learned potential PET-MAD-S 1.6 proposed starting structures, and gives none of the values. r²SCAN relaxed them with quicker settings: a 2×2×2 k-mesh, a smearing of 0.2 eV, coarser grids, larger cores for a host's late metals, and plane waves that fade out around 390 eV. r²SCAN's energies are single points at those structures, on a 6×6×6 mesh (interpolated from a coarser one) with that cutoff at 510 eV and a search for lower electronic and magnetic states, and are extrapolated from a smearing of 0.1 eV to none. PBEsol, RPBE and optB86b-vdW gave single points on the coarse mesh, with spin only where r²SCAN has moments and with those structures stretched to each one's own lattice, and take r²SCAN's correction for the mesh.", "search": "The potential found 20 forms and tried 66 paths between them. r²SCAN then made 16 relaxations, screened the saddles that could matter by single points, and made 6 climbing-image elastic bands, from bent starts. No saddle's vibrations were calculated. The search allows one vacancy, within 5.2 Å of the guest, and at most one host atom on a wrong site, so it leaves out clusters of vacancies. This is diffusion through the perfect lattice, while in a real film grain boundaries are often much faster.", "definitions": "The migration barrier is the highest saddle of the lowest path found on which the guest can travel without end, over the defect's lowest form. The pair has to travel as a whole, so the vacancy must also get round the guest, or leave it and come back. A binding energy is positive where the two attract. The activation energies are the highest saddle over the lone guest on its site, with and without the cost of making the vacancy, and hold at low temperature while few guests are paired. But where a vacancy costs less than the binding energy, most guests on these sites are paired in equilibrium, so the one with equilibrium vacancies counts from the pair, and equals the migration barrier. Clusters aren't allowed for. A guest that prefers another sort of site has to pay that difference too. A removed host atom goes to a reservoir at either of two limits. Each is where the host meets that pure element (face-centred cubic Ni; face-centred cubic Al) or, if that comes first, where the other element's vacancies cost nothing. Each method has its own limits, which are named as in r²SCAN. These are outer bounds, which ignore antisites, the host's other compounds and any that the guest would form. A relaxation volume is by how much the defect would swell the crystal at a fixed shape (which the bulk modulus also assumes), and directions are on the conventional cell's three axes.", "known_errors": "Against measurements, the main method's activation energies with equilibrium vacancies, taken at a pure element's chemical potential or midway between the two and not at these records' narrower limits, were 51% off on average (2.25 eV, and at worst 101% too high, for Mo in MoSi₂) for 10 cases in TiC, ZrC, NbC, NiAl, MoSi₂, TiSi₂, CoSi₂ and TiN, and 9 were too high. That misses our mark for the values. The other functionals erred alike. The cell's size and the search's limits explain a part. The rest, which wasn't tested, is probably that real samples are off stoichiometry, and diffuse by clusters of defects or along boundaries. So diffusion in a real film may be many decades faster. The barrier wasn't checked apart from the other terms. In tests, a final mesh 1.6 times as dense moved 9 barriers by 0.01 eV on average (0.4% of their size, and 0.03 eV at most), and 21 vacancies' formation energies by 0.03 eV on average (1.4% of their size, and 0.13 eV at most). Cells of twice the size moved 14 barriers by 0.09 eV on average (3.0% of their size, and 0.39 eV at most), and 12 vacancies' formation energies by 0.07 eV on average (2.3% of their size, and 0.29 eV at most). VASP in our DFT code's place moved 7 barriers by 0.01 eV on average (0.3% of their size, and 0.02 eV at most), and 4 vacancies' formation energies by 0.01 eV on average (0.3% of their size, and 0.02 eV at most). The search can miss a lower path or form. Of 53 routes that a test searched again, twice as hard and with other potentials, 4 ended with a saddle or a resting form over 0.1 eV lower, and 2 with one that much higher, by up to 23% of the barrier. Binding energies are less sure in proportion. The denser mesh moved 7 of them by 0.03 eV on average (9% of their size, and 0.06 eV at most), and the larger cells moved 10 by 0.04 eV (10%, and 0.14 eV at most).", "doubts": ["Some of these results are doubtful; see the notes after them."], "host": {"name": "Ni₂Al₃", "structure": "Ni₂Al₃ type", "space_group": "P-3m1 (164)", "r²SCAN lattice constants, Å": [4.005, 4.005, 4.869], "r²SCAN bulk modulus, GPa": 145, "supercell": "90 sites, at least 11.96 Å from their images", "formation energy, eV per atom": {"r²SCAN": -0.64, "PBEsol": -0.62, "RPBE": -0.6, "optB86b-vdW": -0.62}, "r²SCAN mean Bader charges, e": {"Ni": -2.75, "Al": 1.83}, "r²SCAN chemical potentials, in eV from the pure elements'": {"Ni-rich": {"Ni": 0.0, "Al": -1.06}, "Al-rich": {"Ni": -1.6, "Al": 0.0}}}, "values": {"vacancy's formation energy, eV": {"against pure Al": {"r²SCAN": 3.22, "PBEsol": 3.15, "RPBE": 2.77, "optB86b-vdW": 2.96}, "Ni-rich": {"r²SCAN": 2.15, "PBEsol": 2.12, "RPBE": 1.78, "optB86b-vdW": 1.93}, "Al-rich": {"r²SCAN": 3.22, "PBEsol": 3.15, "RPBE": 2.77, "optB86b-vdW": 2.96}}, "activation energy with equilibrium vacancies, eV": {"Ni-rich": {"r²SCAN": 2.74, "PBEsol": 2.51, "RPBE": 2.28, "optB86b-vdW": 2.34}, "Al-rich": {"r²SCAN": 3.8, "PBEsol": 3.55, "RPBE": 3.27, "optB86b-vdW": 3.37}}, "binding energy of the lowest pair, eV": {"r²SCAN": 0.41, "PBEsol": 0.4, "RPBE": 0.25}, "activation energy at a fixed concentration of vacancies, eV": {"r²SCAN": 0.59, "PBEsol": 0.4, "RPBE": 0.5, "optB86b-vdW": 0.41}, "the path's highest hop that moves the guest": {"in which": "the guest moves 2.17 Å", "its top over the lowest pair, eV": {"r²SCAN": 0.76, "RPBE": 0.72}}, "directions": "That barrier is for travel within the (0 0 1) plane or any equivalent. A vacancy that goes further than 5.2 Å from the guest wasn't tried, and might open more directions at that barrier.", "migration barrier in all three dimensions (an upper bound), eV": {"r²SCAN": 1.28, "PBEsol": 1.15, "RPBE": 1.07, "optB86b-vdW": 1.1}}, "the lowest form, in r²SCAN": {"form": "The guest is on a site of Al, 0.28 Å from its centre. Empty site: Al (2.4 Å from the guest).", "guest's nearest atoms' distances, Å": {"Ni": [2.41, 2.42, 2.57, 2.6, 2.6], "Al": [2.85, 2.85, 2.92, 2.92, 3.11]}, "guest's Bader charge, e": 1.13, "guest's Bader volume, Å³": 16.1, "guest's moment, μB": 0.0, "relaxation volume, Å³": -0.2, "atoms around the guest (x y z from it, Å)": "Ni 0.29 -0.17 2.39; Ni -1.79 1.04 -1.25; Ni 0.22 -0.13 -2.56; Ni 2.14 1.02 -1.07; Ni 0.19 -2.37 -1.07; Al 2.28 1.02 1.36; Al 0.25 -2.49 1.36; Al 0.22 2.22 -1.89; Al -1.81 -1.30 -1.89; Al 2.21 -1.28 -1.77"}, "the highest saddle, in r²SCAN": {"on a hop in which": "an atom of Al moves 2.32 Å", "that atom's nearest atoms' distances, Å": {"Ni": [2.24, 2.24]}, "guest's nearest atoms' distances, Å": {"Ni": [2.43, 2.46, 2.5, 2.5, 2.51], "Al": [2.82, 2.82, 2.83, 2.9, 2.92, 2.93]}, "guest's Bader charge, e": 1.07, "guest's Bader volume, Å³": 15.0, "guest's moment, μB": 0.0, "relaxation volume, Å³": 3.3, "atoms around the guest (x y z from it, Å)": "Ni 0.02 -0.01 2.43; Ni -1.92 1.16 -1.02; Ni 0.01 -2.29 -0.99; Ni 0.03 -0.01 -2.50; Ni 2.01 1.14 -0.99; Al 2.09 1.18 1.47; Al 0.00 -2.41 1.46; Al -2.16 1.14 1.43; Al -2.03 -1.17 -1.71; Al 0.03 2.33 -1.76; Al 2.05 -1.18 -1.74"}, "path": {"about": "Energies here are r²SCAN's with the quicker settings, over form A, which is the lowest with the final ones. These hops can be repeated without end, and each round advances the guest by 2.0 Å along [0 1 0] on average.", "forms": {"A": {"energy, eV": 0.0, "form": "The guest is on a site of Al, 0.28 Å from its centre. Empty site: Al (2.4 Å from the guest)."}, "B": {"energy, eV": 0.36, "form": "The guest is on a site of Al, 0.03 Å from its centre. Empty site: Al (4.0 Å from the guest)."}, "C": {"energy, eV": 0.43, "form": "The guest is on a site of Al, 0.01 Å from its centre. Empty site: Al (4.8 Å from the guest)."}}, "hops": [{"from": "A", "to": "B", "in which": "an atom of Al moves 2.35 Å", "top, eV": 0.86}, {"from": "B", "to": "C", "in which": "an atom of Al moves 2.32 Å", "top, eV": 0.99}, {"from": "C", "to": "B", "in which": "an atom of Al moves 2.32 Å", "top, eV": 0.99}, {"from": "B", "to": "A", "in which": "an atom of Al moves 2.35 Å", "top, eV": 0.86}, {"from": "A", "to": "A", "in which": "the guest moves 2.17 Å", "top, eV": 0.88}]}, "notes_on_the_results": {"doubts": ["The final run for another saddle fell 0.13 eV into another electronic or magnetic state, and the atoms weren't relaxed again.", "A host atom's hop limits the path, and atoms can take wrong sites well under its top. Cycles with two host atoms on wrong sites weren't tried, so the barrier is an upper bound."]}, "run_times": ["r²SCAN relaxation of the perfect supercell, in our DFT code (90 atoms): 26 s on 16 vCPUs (AMD EPYC).", "r²SCAN single points at the full cutoff, on the fine mesh with a search for lower electronic states, and on the coarse mesh, in our DFT code, 10 runs (89 to 90 atoms): 25 to 40 s each on one H100.", "single points in PBEsol, RPBE, optB86b-vdW, in our DFT code, 4 runs (89 to 90 atoms): 9 to 49 s each on one H100.", "relaxations of a reference crystal or molecule in each functional, in our DFT code, 8 runs (1 to 5 atoms): 6 to 34 s each on 8 vCPUs (AMD EPYC, Intel Xeon).", "a search for forms and paths with the learned potential PET-MAD-S 1.6, which only proposes structures (89 atoms): 761 s on 8 vCPUs (AMD EPYC).", "a stretch of the search for the lowest path, which is many r²SCAN relaxations and elastic bands, in our DFT code (89 atoms): 113 s on one H100.", "a search for single sites' forms with the learned potential PET-MAD-S 1.6, which only proposes structures, 2 runs (89 to 90 atoms): 120 to 449 s each on 4 vCPUs (AMD EPYC).", "r²SCAN relaxations of one site, in our DFT code, 2 runs (89 to 90 atoms): 150 to 208 s each on 8 vCPUs (AMD EPYC, AMD EPYC 9755)."]}